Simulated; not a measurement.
{"formula": "Ba3ScNp2O9", "space_group": "Cm", "property": "magnetic ordering temperature, exchange couplings and magnons", "method": {"name": "r²SCAN+U (U = 1 eV on Np) fit to collinear orders' energies, with a classical Monte Carlo", "program": "The DFT code and UppASD 6.0.2", "known_error": "Our tests had too few crystals with such spins to give its error."}, "notes": ["The couplings are from the energies of collinear orders, with the relaxed crystal held. 22 runs were made, in cells of up to 60 atoms. The k-meshes have 12 to 24 points.", "The Curie–Weiss temperature is much rougher than an ordering temperature, and can have the wrong sign where couplings compete.", "With a U the couplings and magnons may still be too strong. Classical spins order too low, which can hide that in the temperature.", "An element's sites are numbered as they come in the structure.", "The remaining notes are on the crystal's structure and ground state.", "The ground state's moments on neptunium are the spins alone, without the orbital moments that spin–orbit coupling brings. The real moments on neptunium, and their order, may be quite different, or they may vanish.", "With spin–orbit coupling a gap in r²SCAN+U is usually too narrow, so it needn't be nearer the real one than the gap without.", "r²SCAN+U can choose the wrong magnetic order, or give one to a crystal that really has none.", "With a U, an order of the f orbitals can distort a crystal far more than it really does."], "structure": {"cell": {"a": 10.553, "b": 6.076, "c": 7.491, "beta": 90.41}, "sites": [["Ba", "2a", 0, 0, 0], ["Ba", "2a", 0.3306, 0, 0.3097], ["Ba", "2a", 0.6643, 0, 0.655], ["Sc", "2a", 0.6637, 0, 0.1571], ["Np", "2a", 0.0009, 0, 0.4801], ["Np", "2a", 0.3328, 0, 0.8293], ["O", "2a", 0.1872, 0, 0.6349], ["O", "2a", 0.4855, 0, 0.006], ["O", "2a", 0.8268, 0, 0.3141], ["O", "4b", 0.0829, 0.2549, 0.3129], ["O", "4b", 0.2354, 0.2514, 0.9783], ["O", "4b", 0.432, 0.2459, 0.6744]], "relaxed_in": "r²SCAN+U (U = 1 eV on Np)", "starting_structure": "a calculated one from the Alexandria database"}, "values": {"neel_temperature_K": null}, "ground_state": {"method": "r²SCAN+U", "program": "dft", "energy_above_hull_meV_per_atom": 23, "magnetic_order": "antiferromagnetic"}, "notes_on_the_results": {"notes": ["Because of the f moments of Np, none of the figures below is given as a value.", "They are fitted to E = −Σ J e·e over pairs of unit vectors, so a positive J favours parallel spins. There are 14 couplings, out to 8.6 Å, which take in those of longer bonds. Of the couplings, 5 are too small to tell from none, and taken as none. The fit misses the energies by 0.01 meV per spin, where those energies span 2.8 meV per spin. The spins are Np1 3.0 and Np2 2.0 μB, by the orders' net moments. Spin–orbit coupling is left out, and the functional describes the f moments of Np badly, so what follows may be far from the truth.", "The chief couplings in meV, each with the first atom's number of such neighbours and how their spins lie: Np1–Np2 +0.48 (1 at 4.36 Å, parallel), −0.82 (2 at 4.39 Å, opposed), +0.22 (2 at 6.00 Å, parallel), −0.13 (1 at 8.55 Å, opposed), −0.08 (2 at 8.55 Å, opposed); Np1–Np1 +0.06 (4 at 6.08 Å, opposed), −0.02 (2 at 6.08 Å, parallel), −0.02 (2 at 7.49 Å, opposed); Np2–Np2 +0.03 (4 at 6.09 Å, opposed).", "All of one atom's couplings add up to: Np1 +2.61, Np2 +2.72 meV. In such a sum each counts as positive where it favours this order. In the model, parallel spins lie 1.8 meV per spin above this order, with the structure held.", "In the model this order is stable against every small turn, so no spiral, canting or other order lies lower.", "In a classical Monte Carlo (UppASD) it orders at 6.9 K, against 10 K in mean field. The Curie–Weiss temperature is −3.1 K for these classical spins.", "Magnons, by UppASD's linear spin-wave theory without anisotropy: their band is 2.9 meV wide, and long waves travel at 0.87 km/s in the fastest direction and 0.56 in the slowest.", "With the same couplings, quantum spins that all had one S would have mean-field and Curie–Weiss temperatures (S + 1)/S times as large as these classical ones. But the model's moments differ in size, and if the real spins do too, no such factor holds.", "The remaining notes are on the crystal's structure and ground state.", "The crystal's relaxation began in space group P-3m1 with 15 atoms in the primitive cell, and didn't keep that symmetry."]}, "run_times": {"this_property": ["r²SCAN+U single point, 22 runs (spin-polarised): from 17 s (30 atoms, 24 k-points) to 7.9 min (60 atoms, 12 k-points) on 16 vCPUs, summing to 74 min.", "UppASD, classical Heisenberg Monte Carlo temperature scan with the model's ground state and spin waves (4 spins and 28 couplings per cell, supercells of some thousands of spins): 38 s on 16 vCPUs (AMD EPYC).", "Together these used 20 vCPU-hours."]}}